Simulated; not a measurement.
{"formula": "Sc4Pt2CuAu", "space_group": "R-3m", "property": "plasma frequency and Fermi velocity", "method": {"name": "r²SCAN", "program": "The DFT code and BoltzTraP2 26.3.1", "known_error": "In our tests on 28 metals, its plasma frequencies missed the measured ones by 13% in the median and were mostly too high, most of all in the magnets Fe and FeSn, at 1.7 and 2.6 times the measured."}, "notes": ["BoltzTraP2 interpolated the bands from 1030 irreducible k-points. The sums over the Fermi surface are at 300 K, without spin–orbit coupling. The plasma frequency is Drude's, unscreened. All electrons are taken to have one mean free path λ, which isn't calculated. Correlations that make electrons heavier are left out."], "values": {"plasma_frequency_eV": 4.84, "rms_fermi_velocity_1e5_m_per_s": 5.17, "resistivity_times_mean_free_path_1e-16_ohm_m2": 11.5, "lowest_plasma_frequency_eV": 4.79, "highest_plasma_frequency_eV": 4.86, "resistivity_times_mean_free_path_along_best_axis_1e-16_ohm_m2": 11.4, "resistivity_times_mean_free_path_along_worst_axis_1e-16_ohm_m2": 11.7}, "structure": {"cell": {"a": 4.649, "c": 23}, "sites": [["Sc", "6c", 0, 0, 0.1226], ["Sc", "6c", 0, 0, 0.3734], ["Pt", "6c", 0, 0, 0.2534], ["Cu", "3a", 0, 0, 0], ["Au", "3b", 0, 0, 0.5]], "relaxed_in": "r²SCAN", "starting_structure": "a calculated one from the Alexandria database"}, "ground_state": {"method": "r²SCAN", "program": "dft", "energy_above_hull_meV_per_atom": 17, "magnetic_order": "none"}, "notes_on_the_results": {"notes": ["The plasma frequency is 4.86 eV in the ab plane and 4.79 along c, with a root mean square of 4.84. On their own k-mesh, these sums have 0.60 states per eV and atom at the Fermi level.", "The resistivity times λ is 11.4 × 10⁻¹⁶ Ω m² in the ab plane and 11.7 along c, with a harmonic mean of 11.5."]}, "run_times": {"this_property": ["r²SCAN single point with band energies, 2 runs (8 atoms, 338 k-points): 14 s (bands at 58 k-points) and 21 s (bands at 144 k-points) on 4 vCPUs (AMD EPYC).", "r²SCAN single point with band energies, 5 runs (8 atoms, 338 k-points): from 13 s (bands at 320 k-points) to 21 s (bands at 1,030 k-points) on 16 vCPUs (AMD EPYC), summing to 77 s.", "BoltzTraP2, band interpolation and Boltzmann transport, 4 runs (8 atoms, 6 bands): from 6 s (58 irreducible k-points) to 13 s (1,030 irreducible k-points) on 4 vCPUs (AMD EPYC), summing to 34 s.", "Together these used 25 vCPU-minutes."]}}